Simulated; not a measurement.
{"formula": "Mg2Ni3P", "space_group": "R-3m", "property": "surface energy and work function", "of": {"face": "(0 1 -1 2)", "terminations": ["NiP, with Mg at 0.84 Å beneath it as cut", "Mg, with 2 Ni at 0.83 Å beneath it as cut"]}, "method": {"name": "r²SCAN on a slab", "program": "dft", "known_error": "In our r²SCAN tests, work functions were 0.2 eV too low on average and up to 0.7 (37 faces of 16 crystals), and five elements' mean surface energies within 21% of measurement; compounds' are untested."}, "notes": ["The slab has no spin, so any moment that Ni would take up at the face is left out.", "The surface stress is rough: in our test on one face of a metal, it went from 0.8 to 1.9 N/m with the mesh and the thickness.", "The cut breaks 31.0 Mg–Ni (2.65 to 2.81 Å), 13.3 Mg–P (2.88 Å), 8.9 Mg–Mg (2.71 to 2.98 Å), 8.9 Ni–Ni (2.47 Å) and 8.9 Ni–P (2.29 Å) bonds per nm², for the two new faces together.", "The slab's two sides differ, so its energy and stress are their means, and any pair of numbers is in the order of the terminations.", "The slab is bare and stoichiometric. A learned potential (PET-OMat) chose its cut and starting positions, from which r²SCAN relaxed it, with its middle held. A reconstruction may have been missed, and no other thickness was tried."], "structure": {"cell": {"a": 4.93, "c": 10.776}, "sites": [["Mg", "6c", 0, 0, 0.3742], ["Ni", "9d", 0.5, 0, 0.5], ["P", "3a", 0, 0, 0]], "relaxed_in": "r²SCAN", "starting_structure": "a calculated one from the Materials Project", "slab": {"atoms": 30, "thickness_A": 16.7, "surface_cell": {"a": 4.58, "b": 4.93, "gamma": 90.0}}}, "values": {"mean_surface_energy_J_per_m2": 1.5, "work_function_eV": [4.27, 3.57], "mean_tensile_surface_stress_averaged_over_directions_N_per_m": 1.7, "outer_atoms_move_out_from_slab_middle_A": [{"Ni": -0.09, "P": -0.16}, {"Mg": 0.02}]}, "ground_state": {"method": "r²SCAN", "program": "dft", "energy_above_hull_meV_per_atom": 0, "magnetic_order": "none"}, "notes_on_the_results": {"notes": ["Another cut of this face gives 1.49 J/m²."]}, "run_times": {"this_property": ["The learned potential PET-OMat, first guess at the structure, which DFT may not use (6 atoms): 13 s on 4 vCPUs (AMD EPYC).", "The learned potential PET-OMat, screening and relaxations of candidate slabs, 3 runs (at most 112 atoms): from 33 s (1 face) to 2.2 min (12 faces) on 16 vCPUs (Intel Xeon), summing to 3.4 min.", "r²SCAN relaxation in a fixed cell, 6 runs (cell with vacuum): from 19 s (24 atoms, 64 k-points, 5 steps) to 2.6 min (48 atoms, 40 k-points, 5 steps) on 16 vCPUs (AMD EPYC), summing to 7.7 min.", "r²SCAN single point, 9 runs: from 25 s (24 atoms, 121 k-points, cell with vacuum) to 2.9 min (60 atoms, 72 k-points, cell with vacuum) on 16 vCPUs (AMD EPYC), summing to 12 min.", "r²SCAN single point, 3 runs (6 atoms): from 42 s (2,299 k-points) to 95 s (2,640 k-points) on 4 vCPUs (AMD EPYC), summing to 3.2 min.", "Together these used 6.4 vCPU-hours.", "These runs were for 6 cuts of its faces together."]}}